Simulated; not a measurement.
{"formula": "SrTeO4", "space_group": "Pbcn", "property": "point defect", "of": {"defect": "interstitial Te"}, "method": {"name": "r²SCAN supercell at one k-point, searched from several starting structures in PBEsol, corrected for its size, and set against HSE06's band edges", "program": "VASP 6.6.1, with our DFT code for the band edges and the permittivity, and pydefect 0.10.1 for the correction", "known_error": "This sort of defect wasn't checked systematically, but donors' levels deeper than 0.1 eV were 0.4 eV from measured ones on average, and anion vacancies' 0.6 eV; formation energies were 0.5 eV off for Schottky and Frenkel pairs, nearly all in halides, and a like calculation of neutral oxygen vacancies was 0.8 eV off."}, "notes": ["Charges from +4 to −2 were calculated, in a supercell of 96 atoms whose images lie 11.2 Å apart. There, at one mean-value k-point, away from Γ, VASP relaxed 23 defect structures with PBEsol, and then, with r²SCAN, the best at each charge that the defect held. A relaxation stops, often at its first step in the second functional, once it is predicted to gain under 4 meV more in the first or 8 meV in the second, and that gain is counted. One that runs out of steps may have up to 50 meV left. The size correction (after Kumagai and Oba) uses a static permittivity of 7.2 to 12.7 by axis.", "The remaining notes are on the crystal's structure and ground state.", "The gap in r²SCAN is typically 20 to 30% too narrow, by our tests."], "caution": "Some of these results are doubtful; see the notes after them.", "values": {"stable_charges": null, "transition_levels": null, "formation_energy_with_fermi_level_at_valence_band_top_eV": null, "formation_energy_with_fermi_level_in_mid_gap_eV": null}, "structure": {"cell": {"a": 5.6, "b": 13.15, "c": 5.03}, "sites": [["Sr", "4c", 0, 0.1664, 0.25], ["Te", "4c", 0, 0.4302, 0.25], ["O", "8d", 0.1874, 0.4577, 0.5724], ["O", "8d", 0.2143, 0.3333, 0.1314]], "relaxed_in": "r²SCAN", "starting_structure": "a measured one from the Crystallography Open Database"}, "ground_state": {"method": "r²SCAN", "program": "our DFT code", "energy_above_hull_meV_per_atom": 0, "magnetic_order": "none"}, "notes_on_the_results": {"notes": ["The band edges are HSE06's, by our DFT code, 4.3 eV apart. Aligned by the mean electrostatic potential, HSE06's valence-band top lies 0.85 eV below r²SCAN's, and its conduction-band bottom 0.35 eV above r²SCAN's, whose gap is 3.12 eV with the supercell's settings. These values leave out spin–orbit coupling, which hardly changes the ground state's gap. Unless it is said below, a deep level stays put while those edges move, so its depth changes by that edge's shift.", "The defect's levels aren't settled, since at a charge of +4 and +2 a run didn't finish or didn't settle.", "The study goes on without counting those runs of the defect, so none of the numbers below is settled. As the Fermi level rises through the gap, the defect's charge goes from +4 to +2, then +1, then −1, then −2. (+4/+2) lies 2.13 eV above the valence-band top and 2.19 eV below the conduction-band bottom. It takes more than one electron at once (negative U), and there the charge +3 lies 0.30 eV higher. (+2/+1) lies 2.78 eV above the valence-band top and 1.54 eV below the conduction-band bottom. (+1/−1) lies 2.95 eV above the valence-band top and 1.37 eV below the conduction-band bottom. It takes more than one electron at once, but there the charge 0 lies 0.01 eV higher, so near that a negative U isn't shown. (−1/−2) lies 3.04 eV above the valence-band top and 1.28 eV below the conduction-band bottom.", "At a charge of +4, it has 4 O at 1.94 to 2.36 Å, and one Sr atom has moved 2.6 Å away from it. At a charge of +2, it has 3 O at 1.81 to 2.16 Å, and one O atom has moved 0.8 Å towards it. At a charge of +1, with one unpaired electron and 84% of the atoms' spin on one Te and four O, it has 4 O at 1.82 to 2.17 Å, and 3 O atoms have moved 0.6 to 0.7 Å off their sites. At a charge of −1, with one unpaired electron and 67% of the atoms' spin on one Te and three O, it has 3 O at 1.83 to 1.94 Å, and one O atom has moved 1.1 Å off its site. At a charge of −2, it has 3 O at 1.85 to 1.90 Å, and one O atom has moved 1.1 Å off its site.", "Formation energy, not settled: 3.84 eV with the Fermi level in mid-gap (−4.74 eV at the valence-band top and 2.61 eV at the conduction-band bottom), under the conditions of growth that favour the defect most, with a chemical potential, counted from the element at 0 K, of −1.11 eV for Te, in equilibrium with solid Sr₃Te₄O₁₁ from the Materials Project and solid SrTe₃O₈ from the Materials Project. Under the conditions that favour it least, it costs 0.45 eV more. Where the energy is below zero, the defect would form until it had moved the Fermi level.", "At a charge of +3 the defect can capture a hole from the valence-band top, which frees 2.44 eV. Its luminescence isn't settled, since its levels aren't, so these numbers are only for information. The atoms then rearrange, by 35.2 amu^½ Å in mass-weighted distance, and give 1.99 eV to phonons, so the emission peaks at 0.45 eV. Of that relaxation, 0.50 eV is the correction for the cell's size, mostly for the ions' polarisation beyond it. The motion and its forces are only those within the cell. An atom moves by 1.5 Å or more, so that distance is too long if a like site lies nearer. By the forces that set off that motion, the phonons' mean energy is 42 meV, and so the Huang–Rhys factor is 47. That makes the band 0.68 eV wide at half its height in the cold, and 0.83 eV at 300 K. The two states' parabolas cross 0.02 eV up, which is the classical barrier to capture without light. Any error in HSE06's gap passes into these energies. This capture is at the level (+4/+3), 2.44 eV above the valence-band top and 1.88 eV below the conduction-band bottom. That isn't among the levels above, since the state at a charge of +3 misses being stable by 0.30 eV where it comes nearest. In that state, with one unpaired electron and 85% of the atoms' spin on one Te and four O, it has 3 O at 1.82 to 2.15 Å.", "At a charge of +4 and +2 at least one starting structure didn't settle, or rearranged the whole cell, and is left out. The search stops at a charge of +4, though the defect has more electrons to lose. So a level may be missing, and the formation energy too high where the Fermi level is low.", "Each charge's spin was chosen at a k-point that splits degenerate levels, and in PBEsol unless another came close there, so a higher one may be the true one. Only its likeliest places were calculated, so a lower one may have been missed. At a charge of +4 it has pushed one Sr so far that it may have taken that atom's site, and left that atom as the interstitial. The two may then cost less apart. Only the nearest neighbours are listed, so longer bonds may be left out."]}, "run_times": {"this_property": ["Our DFT code, r²SCAN single point (24 atoms, 24 k-points): 13 s on 4 vCPUs (Intel Xeon 6975P-C).", "Our DFT code, HSE06 single point with band energies (24 atoms, 18 k-points, bands at 1 k-point): 83 s on 16 vCPUs (AMD EPYC).", "Our DFT code, r²SCAN single point with band energies (24 atoms, 64 k-points, bands at 4 k-points): 21 s on 4 vCPUs (AMD EPYC).", "Our DFT code, r²SCAN DFPT Γ-point phonons, permittivity and Born charges with their ground state (24 atoms, 24 k-points, further k-points of its own for the field's response): 5.6 min on 4 vCPUs (Intel Xeon Platinum 8259CL).", "pydefect, finite-size charge corrections, 23 runs: 2 to 3 s each on 4 vCPUs (AMD EPYC), summing to 55 s.", "Its runs, timed or not, include those on the perfect crystal, and any on an element, but not those behind its hull of competing phases."]}}